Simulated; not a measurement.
{"formula": "Ba2TiO4", "space_group": "P2_1/c", "property": "a structure, formation energy and energy above competing phases from up to four learned potentials", "method": {"name": "a look by learned potentials, starting from the crystal as relaxed in r²SCAN", "program": "UPET 0.3.1; MACE 0.3.16; ASE 3.30", "run_in": "the learned potential PET-MAD", "as_run": ["Learned potentials relaxed the crystal again, with its symmetry kept, so the structure and all values here come from their relaxations and not from DFT's. They give no moments and no gap. This is PET-MAD's structure."], "in_general": "Up to four learned potentials, and not DFT, relax the crystal, its elements and its likeliest competing phases: PET-MAD 1.6 and PET-OMATPES, which learned r²SCAN, and PET-OMat and MACE-MPA-0, which learned PBE. The first that suits it gives the values. None has dispersion or tells magnetic orders apart. For nine in ten dense, nonmagnetic crystals, volume was within 1% of r²SCAN's, and energy above competing phases within 25 meV per atom. ASE relaxes each structure, and our own scripts compare their energies. A gas is taken as a solid, with a fixed correction to r²SCAN's gas in the potentials that learned that functional."}, "notes": ["potential | learned from | space group | volume (Å³ per atom) | formation energy (eV per atom) | height above the lowest mixture (meV per atom) | height above the formula's lowest other listed structure (meV per atom)", "Fixed settings of the potentials' relaxations of a crystal and its competing phases, unless a run says otherwise: BFGS moves the atoms and the cell together, in steps of up to 0.15 Å, until the forces are under 0.003 eV/Å or ten energies in a row lie within 0.04 meV per atom. It stops after 300 steps, or fewer in a cell of over 20 atoms, and has then settled only if its energy moved by under 2 meV per atom in the last fifth of those steps."], "values": {"volume_in_a_learned_potential_at_its_own_relaxed_structure_in_Å³_per_atom": 17.77, "formation_energy_in_a_learned_potential_at_its_own_relaxed_structures_in_eV_per_atom": -3.306, "energy_above_competing_phases_in_a_learned_potential_at_its_own_relaxed_structures_in_meV_per_atom": -14}, "structure": {"cell": {"a": 6.148, "b": 7.682, "c": 11.873, "beta": 117.45}, "sites": [["Ba", "4e", 0.0251, -0.0011, 0.3007], ["Ba", "4e", 0.3069, 0.1594, 0.0743], ["Ti", "4e", 0.3434, 0.72, 0.0828], ["O", "4e", 0.1424, 0.6755, 0.6375], ["O", "4e", 0.2591, 0.6813, 0.4281], ["O", "4e", 0.2791, 0.0091, 0.5655], ["O", "4e", 0.3336, 0.2397, 0.8116]], "relaxed_in": "r²SCAN", "starting_structure": "a measured one from the Crystallography Open Database"}, "notes_on_the_results": {"notes": ["Learned potentials relaxed the crystal again, with its symmetry kept, so the structure and all values here come from their relaxations and not from DFT's. They give no moments and no gap. This is PET-MAD's structure.", "Relaxed Ba₂TiO₄: space group P2_1/c, 28 atoms in the primitive cell, 17.77 Å³ per atom, 5.16 g/cm³", "{\"group\": \"P2_1/c\", \"cell\": {\"a\": 6.151, \"b\": 7.672, \"c\": 11.886, \"beta\": 117.47}, \"sites\": [[\"Ba\", \"4e\", 0.0228, -0.0021, 0.2997], [\"Ba\", \"4e\", 0.3081, 0.1578, 0.0751], [\"Ti\", \"4e\", 0.3421, 0.7178, 0.0823], [\"O\", \"4e\", 0.1423, 0.6768, 0.6372], [\"O\", \"4e\", 0.2593, 0.6819, 0.4282], [\"O\", \"4e\", 0.2767, 0.0116, 0.5645], [\"O\", \"4e\", 0.3355, 0.2418, 0.8116]]}", "Neighbours: Ba1 has 8 O at 2.70 to 2.96 Å. Ba2 has 8 O at 2.54 to 3.48 Å and 1 Ti at 3.38 Å [2 more O at 3.65 to 3.75 Å]. Ti has 4 O (1 at 1.80, 1 at 1.82 and 2 at 1.83 Å) [TiO₄ tetrahedron, angles 104 to 112°]. O1 has 1 Ti at 1.83 Å and 4 Ba at 2.72 to 2.98 Å. O2 has 1 Ti at 1.83 Å and 5 Ba (4 at 2.69 to 3.07 and 1 at 3.48 Å). O3 has 1 Ti at 1.80 Å and 3 Ba (1 at 2.54, 1 at 2.80 and 1 at 2.96 Å). O4 has 1 Ti at 1.82 Å and 4 Ba (3 at 2.70 to 2.84 and 1 at 3.28 Å). The shortest Ba–Ba distance is 3.93 Å.", "PET-MAD | r²SCAN | P2_1/c | 17.77 | −3.306 | −14 | 0", "PET-OMATPES | r²SCAN | P2_1/c | 17.78 | −3.300 | −15 | −1", "PET-OMat | PBE | P2_1/c | 18.47 | −2.999 | −53 | −1", "MACE-MPA-0 | PBE | P2_1/c | 18.53 | −2.952 | −58 | −2", "Each potential's energies are on its own scale. It relaxed the elements too, and the listed phases that were likeliest to compete: 10 compounds of other formulas and 2 other structures of this formula. In PET-MAD the energy above these competing phases is −14 meV per atom, which is the height above the mixture. The crystal lies within 5 meV per atom of the lowest other listed structure in that potential, which counts as a tie.", "In each potential, the lowest mixture is 57% Ba₃Ti₂O₇ (from the Materials Project, space group Fmm2) and 43% Ba₃TiO₅ (from the Materials Project, space group I4/mcm), by atoms. In each potential, the formula's lowest other listed structure is Ba₂TiO₄ (space group Pna2_1).", "Relaxing the crystal took 14 steps in PET-MAD, 15 steps in PET-OMATPES (from PET-MAD's result), 23 steps in PET-OMat and 23 steps in MACE-MPA-0."]}, "run_times": {"this_calculation": ["The learned potentials MACE-MPA-0, PET-MAD, PET-OMat and PET-OMATPES, relaxation in each, 18 runs: from 25 s (1 atom) to 85 s (84 atoms) on 4 vCPUs (AMD EPYC), summing to 12 min."]}}